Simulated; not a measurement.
{"material": "amorphous Al₀.₇Y₀.₃O₀.₉₁N₀.₃₉ on 4H-SiC", "family": "amorphous insulators on GaN and silicon carbide", "design": {"channel": "4H-SiC", "host": "Al", "guest": "Y", "share": 0.3, "nitrogen": 0.3}, "what": "band alignment of amorphous Al₀.₇Y₀.₃O₀.₉₁N₀.₃₉ on 4H-SiC(0001)", "method": "The line-up is the mean of 10 stacks in r²SCAN, and the insulator's edges are the median of 6 vibrating cells in dielectric-dependent PBE0. All were quenched with the learned potential PET-MAD. The channel's edges are HSE06's, with spin–orbit coupling. The code is our DFT code, but for the channel's lattice and spin–orbit shift and the permittivity, which are VASP's. The interfaces are abrupt, with no interlayer. A stack has a gap if r²SCAN gives it over 0.3 eV at its one k-point. The others are averaged in, and the barriers are unsound if they are the majority. The optical permittivity is from r²SCAN in VASP.", "check_against_measurements": {"summary": "Barriers for holes were compared with 18 photoemission values from three groups, mostly of simple oxides on GaN. A change of insulator within one group's values was 0.63 eV off, against 1.03 eV for predicting no change, but among the metal oxides alone it was hardly better than predicting no change. Barriers for electrons failed the same check (1.6 eV off, no better than no change), and oxynitrides, the interface's own dipole and the other properties are unchecked.", "properties": {"barrier for holes": {"bar": "missed, with an error in a change of 0.63 eV, where 0.5 was allowed and predicting no change gives 1.03", "least_change_taken_as_resolved": "0.65 eV"}}, "failed": {"barrier for electrons": "an error in a change of 1.63 eV, against a bar of 0.50 and 1.60 for predicting no change"}}, "known_limit": "Against 12 measured cases on GaN and SiC, ten of this method's conduction edges were within about 0.8 eV, as often high as low. MgO's was about 3 eV too low, and that of an oxide of Al and Ti 1.5 eV too high. So a change in the barrier for electrons between insulators was no better than predicting none.", "caveats": ["By our own rule, a cell is partly crystallised if its cations' strongest Bragg peak is over half a perfect crystal's. Glassy ones have 0.15 to 0.4 of it, and some lie between.", "The hybrid's gaps of these glasses can miss those of real films by about 2 eV either way. Silica's is 9.9 eV against a measured 8.9 (Afanas'ev and Stesmans, 2000), and MgO's barriers on GaN are 2.3 eV for holes and 0.1 for electrons, against a measured 1.2 and 2.8 (Supardan and colleagues, 2019)."], "against_photoemission": "This very pair wasn't compared. In the check's Al₂O₃ on 4H-SiC, the insulator's conduction edge over the channel's valence edge is 0.82 eV below one group's measured value, and the barrier for holes is 0.71 eV above one group's measured value. Nitrogen moves the valence edge, and this design may miss by another amount.", "percent_of_stacks_with_a_gap": 100.0, "channel_gap_ev": 3.137, "values": {"electron_barrier_ev": 0.515, "hole_barrier_ev": 1.354, "insulator_gap_ev": 5.006}, "standard_errors_of_sampling": {"electron_barrier_ev": 0.147, "hole_barrier_ev": 0.153, "insulator_gap_ev": 0.058}, "partly_crystallised_but_counted_with_the_rest": {"stacks": "0 of 10", "cells_of_the_glass": "0 of 6"}, "definitions": "The barrier for holes is the channel's valence edge less the insulator's, and that for electrons is the insulator's conduction edge less the channel's. By our own rule, the glass's valence edge passes over one filled level for every 20 anions, which in oxides usually puts it 0.2 to 0.7 eV under the highest, and with nitrogen can put it further. Its conduction edge passes over up to as many empty levels that are spread over fewer than ten atoms.", "run_times": ["r²SCAN and HSE06 on the channel's crystal in our DFT code (8 atoms): 8 s on 16 vCPUs (Intel Xeon).", "melt, quench and vibrations of the glass with PET-MAD, 6 runs (122 atoms): 3,334 to 5,099 s each on 4 vCPUs (AMD EPYC).", "r²SCAN relaxation of the glass in our DFT code, 6 runs (122 atoms): 118 to 398 s each on 16 vCPUs (AMD EPYC, Intel Xeon).", "levels of the glass in our DFT code, once with HSE06 and twice with dielectric-dependent PBE0, 6 runs (122 atoms): 185 to 794 s each on 16 vCPUs (AMD EPYC, Intel Xeon).", "melt and quench of the insulator on the channel with PET-MAD, 10 runs (294 atoms): 912 to 1,778 s each on 16 vCPUs (AMD EPYC, Intel Xeon).", "r²SCAN relaxation of the stack in our DFT code, 10 runs (390 atoms): 151 to 631 s each on 16 vCPUs (AMD EPYC, Intel Xeon)."]}